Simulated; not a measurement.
{"formula": "LaNi2GaN", "space_group": "Cmcm", "property": "relaxed structure and formation energy", "method": {"name": "r²SCAN", "program": "dft", "known_error": "On compounds other than oxides and halides in our tests, it missed measured formation enthalpies by 0.06 eV per atom and volumes by 1.6% on average. Its competing phases and elements may have used any of our builds. Put on one zero, their energies agreed within 0.13 meV per atom in nine of ten, but about one magnetic run in fifty ended in another state."}, "notes": ["A learned potential took the relaxation's first steps, and DFT finished it. No distortion of lower symmetry was looked for, except any that an order of spins or orbitals brings, so the crystal may be unstable against one.", "The hull is built from a list of measured and predicted phases of these elements, in the same method. Most of those were relaxed by a learned potential and then loosely by DFT, which in a few left the potential's cell as it was.", "In our tests the cohesive energies of 22 transition metals missed by 0.4 eV per atom on average, and a compound carries its elements' errors in proportion.", "The states at the Fermi level are averaged over about 0.1 eV.", "Our list of phases has no other structure of this formula, so none was compared."], "structure": {"cell": {"a": 3.743, "b": 11.289, "c": 6.973}, "sites": [["La", "4c", 0, 0.4576, 0.25], ["Ni", "8f", 0, 0.1634, 0.0557], ["Ga", "4c", 0, 0.7297, 0.25], ["N", "4a", 0, 0, 0]], "relaxed_in": "r²SCAN", "before_relaxation": {"source": "a calculated one from the Alexandria database", "space_group": "Cmcm", "cell": {"a": 3.739, "b": 11.353, "c": 7.052}, "sites": [["La", "4c", 0, 0.4582, 0.25], ["Ni", "8f", 0, 0.1627, 0.054], ["Ga", "4c", 0, 0.7304, 0.25], ["N", "4a", 0, 0, 0]]}}, "values": {"formation_energy_eV_per_atom": -0.7, "energy_above_hull_meV_per_atom": 113, "cohesive_energy_eV_per_atom": 4.87, "band_gap_eV": 0.0, "states_at_fermi_level_per_eV_per_atom": 0.53, "unenhanced_sommerfeld_coefficient_mJ_per_K2_per_mol_of_atoms": 1.25, "density_g_per_cm3": 7.66, "volume_Å3_per_atom": 14.73, "magnetic_order": "none", "dimensions_of_bonding": 3, "is_polar": false, "nearest_neighbours_Å": {"Ni–N": 1.89, "Ni–Ga": 2.43, "La–N": 2.6}, "neighbours": {"La": "4 N at 2.60 Å, 3 Ga (1 at 3.07 and 2 at 3.18 Å), 10 Ni (4 at 3.15, 4 at 3.28 and 2 at 3.59 Å) and 4 La (2 at 3.62 and 2 at 3.74 Å)", "Ni": "1 N at 1.89 Å, 3 Ga (2 at 2.43 and 1 at 2.45 Å), 3 Ni (1 at 2.71 and 2 at 2.82 Å) and 4 La (2 at 3.15 and 2 at 3.28 Å)", "Ga": "6 Ni (4 at 2.43 and 2 at 2.45 Å) and 3 La (1 at 3.07 and 2 at 3.18 Å)", "N": "2 Ni at 1.89 Å (180° apart) and 4 La at 2.60 Å [NNi₂La₄ octahedron]"}, "shortest_distances_of_other_pairs_Å": {"Ga–Ga": 3.74}, "lowest_mixture_of_other_formulas": [{"formula": "Ni5Ga3", "space_group": "Cmmm", "share_of_atoms": 0.533, "formation_energy_eV_per_atom": -0.359, "structure_is_from": "the Materials Project"}, {"formula": "La2NiN2", "space_group": "I4/mmm", "share_of_atoms": 0.333, "formation_energy_eV_per_atom": -1.252, "structure_is_from": "Alexandria"}, {"formula": "LaN", "space_group": "I4mm", "share_of_atoms": 0.133, "formation_energy_eV_per_atom": -1.531, "structure_is_from": "our own calculations"}], "energy_above_that_mixture_meV_per_atom": 113}, "notes_on_the_results": {"notes": ["Through its 4 N, La shares edges with 4 La, and corners with 4 La (La–N–La 180°). That count leaves out Ni and Ga.", "The formation energy is relative to double hcp La, ferromagnetic fcc Ni, α-Ga and N₂ molecules.", "The LaN in the mixture lies 12 meV per atom below a measured form, which is in space group Fm-3m (COD 1537959).", "No lower state came from starting with parallel or opposed spins."]}, "run_times": {"relaxation_and_ground_state": ["The learned potential PET-OMat, first guess at the structure, which DFT may not use (10 atoms): 9 s on 4 vCPUs (Intel Xeon).", "r²SCAN single point, 8 runs (10 atoms): from 10 s (240 k-points, light settings) to 32 s (240 k-points, spin-polarised, light settings) on 4 vCPUs (AMD EPYC), summing to 2.8 min.", "r²SCAN single point, 3 runs (spin-polarised, light settings): from 11 s (10 atoms, 240 k-points) to 13 s (20 atoms, 120 k-points) on 16 vCPUs (AMD EPYC), summing to 36 s.", "r²SCAN relaxation (10 atoms, 300 k-points, 5 steps): 9 s on 16 vCPUs (AMD EPYC).", "r²SCAN single point with band energies (10 atoms, 288 k-points, bands at 264 k-points): 14 s on 16 vCPUs (AMD EPYC).", "Together these used 28 vCPU-minutes."]}}